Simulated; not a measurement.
{"formula": "Co2Mn3Cr3O16", "space_group": "Cm", "property": "orbital make-up of the electronic states", "method": {"name": "r²SCAN+U (U = 2.3 eV on Co, 1.7 eV on Mn and 1 eV on Cr), with Löwdin's projections of the states", "program": "our DFT code", "known_error": "In our tests on eleven compounds of Cr to Ni, VASP's U, which acts on other orbitals than our DFT code's, gave the d states 1 to 9 points more of the valence edge, in one made the lowest empty state another band's, and moved the d states' centre up by up to 0.4 eV and the anion's p down by up to 0.6 in the five where those were compared, while another choice of orbitals often changes a share by 10 to 60% of itself."}, "notes": ["Our DFT code projects the states on free atoms' orbitals, made orthogonal by Löwdin's method, and our own script averages over energy, so counts and shares are approximate.", "A shell's centre is the mean energy of the middle 80% of its filled states, over all its element's atoms, and its marks are the means around their 10% and 90% points. Its count includes its share of the bonds, so a formally empty shell has one too.", "What a shell has below the lowest energy that is counted, as in the 2s bands of N, O and F, is left out, so its count can be short.", "Energies are from the Fermi level, and states are counted down to −12 eV. A shell may have gaps between its marks, so its centre is a mean and needn't be a level. Weight in a distant band can pull a mark far out, and the centre too.", "The U lowers the filled states of the shell that it acts on and raises the empty ones, so these figures depend on its size.", "Densities of states are of both spins, and are converged to about 5%, except beside narrow peaks and in dips. Those at the Fermi level are averaged over about 0.1 eV, so beside a steep edge they take in its tail.", "The rest of the states lies in shells that aren't named, such as most elements' outer s, or in no orbital, as between the atoms. Most metals' empty p shells aren't projected on, so their neighbours' counts and shares take in part of that weight.", "The remaining notes are on the crystal's structure and ground state.", "r²SCAN+U can choose the wrong magnetic order, or give one to a crystal that really has none."], "caution": "The crystal's structure or ground state is in some doubt; see the notes after the results.", "values": {"filled_shells": {"Co 3d": {"electrons_per_atom": 7.0, "centre_eV": -3.08, "lower_mark_eV": -5.9, "upper_mark_eV": -0.9}, "Mn 3d": {"electrons_per_atom": 4.8, "centre_eV": -4.26, "lower_mark_eV": -6.4, "upper_mark_eV": -1.7}, "Cr 3d": {"electrons_per_atom": 3.9, "centre_eV": -3.28, "lower_mark_eV": -6.0, "upper_mark_eV": -0.5}, "O 2p": {"electrons_per_atom": 4.8, "centre_eV": -3.48, "lower_mark_eV": -5.9, "upper_mark_eV": -1.1}}, "states_at_the_fermi_level_per_eV_per_atom": 0.28, "mean_states_per_eV_per_atom_in_ranges_from_the_fermi_level": {"−1.5 to 0 eV": 0.58, "−0.3 to 0 eV": 0.32, "0 to 0.3 eV": 0.14, "0 to 1.5 eV": 0.14}, "shares_at_the_fermi_level_percent": {"O 2p": 50, "Cr 3d": 38, "Co 3d": 6, "Mn 3d": 3, "the rest": 4}, "states_at_the_fermi_level_per_eV_per_atom_of_its_element": {"Co 3d": 0.19, "Mn 3d": 0.066, "Cr 3d": 0.84, "O 2p": 0.21}}, "structure": {"cell": {"a": 9.849, "b": 5.683, "c": 8.542, "beta": 90.41}, "sites": [["Co", "2a", 0, 0, 0], ["Co", "2a", 0.3355, 0, 0.5025], ["Mn", "2a", 0.4959, 0, 0.2332], ["Mn", "4b", 0.0791, 0.2459, 0.7286], ["Cr", "2a", 0.8283, 0, 0.7188], ["Cr", "4b", 0.2458, 0.2536, 0.2204], ["O", "2a", 0.0011, 0, 0.612], ["O", "2a", 0.1445, 0, 0.8581], ["O", "2a", 0.1953, 0, 0.3593], ["O", "2a", 0.3332, 0, 0.1146], ["O", "2a", 0.4933, 0, 0.6185], ["O", "2a", 0.6622, 0, 0.8354], ["O", "2a", 0.6643, 0, 0.3389], ["O", "2a", 0.8393, 0, 0.1265], ["O", "4b", 0.0839, 0.2446, 0.1227], ["O", "4b", 0.2525, 0.2474, 0.6196], ["O", "4b", 0.405, 0.2167, 0.3615], ["O", "4b", 0.4266, 0.2867, 0.8576]], "relaxed_in": "r²SCAN+U (U = 2.3 eV on Co, 1.7 eV on Mn and 1 eV on Cr)", "starting_structure": "a calculated one from the Materials Project"}, "ground_state": {"method": "r²SCAN+U", "program": "our DFT code", "energy_above_hull_meV_per_atom": 145, "magnetic_order": "ferrimagnetic", "kind_of_order_is_decided_in_this_method": false}, "notes_on_the_results": {"notes": ["Within 1.5 eV of the Fermi level the density of states, per eV and atom and averaged over about 0.1 eV, is highest (0.88) at −1.05 eV. Within 1.5 eV of the Fermi level it is lowest (0.006) at +0.40 eV.", "The remaining notes are on the crystal's structure and ground state.", "The magnetic order is undecided, since the lowest states are too close to rank with confidence.", "The electrons with a U may settle in several states, and this is the lowest that a search found in this cell.", "The crystal comes out as a metal with its U, which suits insulators: a U favours moments, and an order of charges or orbitals that would open a gap can be missed."]}, "run_times": {"this_property": ["Our DFT code, r²SCAN+U single point with density of states (24 atoms, 196 k-points, 1,568-point k-mesh for the density of states, spin-polarised): 7.6 min on 16 vCPUs (AMD EPYC)."]}}